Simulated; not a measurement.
{"formula": "Ge2TeSe", "space_group": "Pm", "property": "core-level shift in X-ray photoemission", "of": {"line": "Ge 3d", "reference": "germanium, in space group 227"}, "method": {"name": "r²SCAN without spin–orbit coupling, with a core electron lifted to the Fermi level on one atom in a supercell of 32 atoms, and the valence electrons relaxed (ΔSCF). Our own script subtracts the reference crystal's result", "program": "VASP 6.6.1, with our DFT code and pydefect 0.10.1 for a charged supercell's images", "known_error": "In our tests on 43 lines of metals it missed the measured shifts by 0.3 eV on average, and Pd's and Pt's in intermetallics were about 0.6 too high."}, "notes": ["The reference is counted from its valence band's top, so the shift is higher than it would be from its Fermi level, by up to its gap. The reference's hole is corrected for its periodic images, and that is subtracted with it.", "The sites of Ge are numbered as the structure lists them, and a value without a site is the mean over its atoms.", "A positive shift is a higher binding energy than the reference's. The initial-state part is from the level's depth in the ground state, and the screening part is positive where the hole is screened less well than in the reference. Satellites, vibrations and surfaces are left out.", "The level's depth is from the crystal's own cell, and the screening part from two runs of the supercell with the same settings, with the hole and without. There the hole's atom is a species of its own, and the others may have softer PAW files.", "The reference was calculated at its measured structure."], "caution": "The crystal's structure or ground state is in some doubt; see the notes after the results.", "structure": {"cell": {"a": 4.276, "b": 4.045, "c": 5.91, "beta": 94.32}, "sites": [["Ge", "1a", 0, 0, 0], ["Ge", "1b", 0.4645, 0.5, 0.4688], ["Te", "1a", 0.9223, 0, 0.5162], ["Se", "1b", 0.3965, 0.5, 0.03]], "relaxed_in": "r²SCAN+rVV10", "starting_structure": "an ordered model of a disordered alloy, made by putting other elements into a structure from the Materials Project or the Crystallography Open Database and relaxing it with the learned potential PET-OMat"}, "values": {"binding_energy_from_the_fermi_level_eV": 30.19, "binding_energy_shift_eV": 0.83, "initial_state_part_eV": 0.77, "screening_part_eV": 0.05, "binding_energy_from_the_fermi_level_by_site_eV": {"Ge1": 30.29, "Ge2": 30.09}, "binding_energy_shift_by_site_eV": {"Ge1": 0.93, "Ge2": 0.73}, "initial_state_part_by_site_eV": {"Ge1": 0.89, "Ge2": 0.66}, "screening_part_by_site_eV": {"Ge1": 0.04, "Ge2": 0.07}, "counted_from": "the Fermi level", "reference_counted_from": "the valence band's top"}, "ground_state": {"method": "r²SCAN+rVV10", "program": "our DFT code", "energy_above_hull_meV_per_atom": 58, "magnetic_order": "none"}, "notes_on_the_results": {"notes": ["The supercell has few carriers with which to screen the hole at Ge2, and its Fermi level rises by 0.2 eV, so the energy may be too high by up to that much.", "Its levels on this mesh of k-points leave a gap of 0.2 eV, in whose middle the Fermi level is taken to lie.", "The remaining notes are on the crystal's structure and ground state.", "The ground state's bands, in r²SCAN+rVV10, touch or overlap only slightly, and that functional can close a real gap."]}, "run_times": {"this_property": ["Our DFT code, r²SCAN DFPT permittivity and Born charges with their ground state (2 atoms, 9×9×9 k-mesh, further k-points of its own for the field's response): 6 s on 4 vCPUs (AMD EPYC).", "pydefect, image-charge correction: 3 s on 4 vCPUs (AMD EPYC).", "Its runs, timed or not, include those on its reference."]}}